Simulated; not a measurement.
{"formula": "EuBi2O4Br", "space_group": "P4/mmm", "property": "band gap", "method": {"name": "HSE06, without phonons or spin–orbit coupling", "program": "dft", "known_error": "We have no test on trivalent europium, whose empty 4f level may set the gap, and in our tests on three chalcogenides of divalent europium, whose gaps start from 4f levels, HSE06 was 1 to 1.5 eV narrower than the measured gap."}, "notes": ["Whether the gap is direct is judged in the zone of the magnetic cell, which is twice as large as the crystal's primitive cell and folds its bands.", "Spin–orbit coupling, which is left out, may narrow this gap.", "In our tests on 266 insulators with bismuth, it took 0.45 eV off the gap in the median, and up to 1.7.", "HSE06 with spin–orbit coupling isn't set up here for magnets.", "The remaining notes are on the crystal's structure and ground state.", "r²SCAN puts Eu's filled 4f levels too high, which narrows the gap of a compound of divalent Eu or closes it, and its volume can be 5% too small. It also binds trivalent Eu too weakly, by about 0.6 eV for each Eu atom beyond its usual error, in our test against measurement.", "The ground state's two gaps alone don't show whether spin–orbit coupling has inverted the bands.", "r²SCAN can choose the wrong magnetic order, or give one to a crystal that really has none."], "caution": "The crystal's structure or ground state is in some doubt; see the notes after the results.", "structure": {"cell": {"a": 3.911, "c": 9.298}, "sites": [["Eu", "1a", 0, 0, 0], ["Bi", "2h", 0.5, 0.5, 0.2702], ["O", "4i", 0, 0.5, 0.1534], ["Br", "1b", 0, 0, 0.5]], "relaxed_in": "r²SCAN", "starting_structure": "a measured one from the Crystallography Open Database"}, "values": {"band_gap_eV": 2.23, "gap_type": "direct", "least_direct_gap_eV": 2.23, "band_gap_with_spin_orbit_eV": null}, "ground_state": {"method": "r²SCAN", "program": "dft", "energy_above_hull_meV_per_atom": 0, "band_gap_eV": 0.73, "band_gap_with_spin_orbit_eV": 0.73, "magnetic_order": "antiferromagnetic"}, "notes_on_the_results": {"notes": ["The remaining notes are on the crystal's structure and ground state.", "Its Eu has a moment of about 6 μB, which marks it as trivalent, or nearly so. The real trivalent ion has no moment in its ground state, since its orbital moment, which is left out here, cancels its spin. r²SCAN also puts its one empty majority-spin 4f level at or just above the Fermi level, which closes any real gap or makes it far too narrow."]}, "run_times": {"this_property": ["HSE06 single point with band energies (16 atoms, 32 k-points, bands at 4 k-points, spin-polarised): 26 s on 16 vCPUs (AMD EPYC)."]}}